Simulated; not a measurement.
{"formula": "C5H10Ag2N4S2", "space_group": "P2/c", "property": "band gap", "method": {"name": "HSE06, without phonons or spin–orbit coupling, but for the values that name the coupling", "program": "dft"}, "notes": ["HSE06's band edges were sought on its k-mesh, at points where the ground state's bands lie at or near their edges, and where its own levels pointed to a narrower gap. So a place that symmetry doesn't fix is usually taken from those bands, and is only rough.", "Coordinates of k are in the reciprocal axes of the conventional cell."], "structure": {"cell": {"a": 5.809, "b": 6.371, "c": 14.081, "beta": 92.18}, "sites": [["Ag", "4g", 0.3997, 0.2178, 0.0407], ["C", "2e", 0, 0.365, 0.25], ["C", "4g", 0.1102, 0.2158, 0.5694], ["C", "4g", 0.1735, 0.2351, 0.3084], ["N", "4g", 0.0657, 0.254, 0.9704], ["N", "4g", 0.3249, 0.3689, 0.3692], ["H", "4g", 0.0935, 0.4679, 0.2022], ["H", "4g", 0.0866, 0.1252, 0.3546], ["H", "4g", 0.225, 0.4516, 0.4141], ["H", "4g", 0.2803, 0.1423, 0.2619], ["H", "4g", 0.3997, 0.4813, 0.3292], ["S", "4g", 0.357, 0.1659, 0.6248]], "relaxed_in": "r²SCAN+rVV10", "starting_structure": "a measured one from the Crystallography Open Database"}, "values": {"band_gap_eV": 4.5, "gap_type": "indirect", "valence_top_at": "near k = (0.38, 0.46, −0.04)", "conduction_bottom_at": "Γ", "least_direct_gap_eV": 4.69, "least_direct_gap_at": "near k = (0, 0.42, 0)", "band_gap_with_spin_orbit_eV": 4.49}, "ground_state": {"method": "r²SCAN+rVV10", "program": "dft", "energy_above_hull_meV_per_atom": 178, "band_gap_eV": 3.5, "magnetic_order": "none"}, "notes_on_the_results": {"notes": ["The gap with spin–orbit coupling is HSE06's, less the 0.01 eV that the coupling takes from the gap in r²SCAN on this structure."], "on_the_method": {"known_error": "In our tests on crystals other than halides to which it gave 4 to 6 eV, HSE06 missed 14 measured band gaps by 0.4 eV on average, nearly always too narrow, and 28 edges of absorption by as much, either way."}}, "run_times": {"this_property": ["HSE06 single point with band energies (46 atoms, 18 k-points, bands at 9 k-points): 57 s on 16 vCPUs (AMD EPYC).", "r²SCAN single point, 2 runs (46 atoms): 8 s (24 k-points) and 15 s (72 k-points) on 16 vCPUs (AMD EPYC).", "r²SCAN single point with band energies, 3 runs (46 atoms, 24 k-points): from 8 s (bands at 9 k-points) to 20 s (bands at 56 k-points) on 16 vCPUs (AMD EPYC), summing to 39 s.", "r²SCAN+SOC single point with band energies (46 atoms, 24 k-points, with a search for the band edges over many further k-points): 25 s on 16 vCPUs (AMD EPYC).", "Together these used 38 vCPU-minutes.", "Of these, the runs added for a study of the band edges with spin–orbit coupling (methods run: r²SCAN, r²SCAN+SOC) used 23 vCPU-minutes.", "A calculation may also rest on runs that weren't added for it."]}}